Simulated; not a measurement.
{"formula": "Na14Mg2Te9", "space_group": "P-3", "property": "point defect", "of": {"defect": "interstitial Te"}, "method": {"name": "r²SCAN+rVV10 supercell at one k-point, searched from several starting structures in PBEsol, corrected for its size, and set against HSE06's band edges", "program": "VASP 6.6.1, with our DFT code for the band edges and the permittivity, and pydefect 0.10.1 for the correction"}, "notes": ["Charges from +4 to −2 were calculated, in a supercell of 75 atoms whose images lie 15.1 Å apart. There, at one mean-value k-point, away from Γ, VASP relaxed 23 defect structures with PBEsol, and then, with r²SCAN+rVV10, the best at each charge that the defect held. A relaxation stops, often at its first step in the second functional, once it is predicted to gain under 4 meV more in the first or 8 meV in the second, and that gain is counted. One that runs out of steps may have up to 50 meV left. The size correction (after Kumagai and Oba) uses a static permittivity of 6.5 to 6.7 by axis.", "The remaining notes are on the crystal's structure and ground state.", "The gap in r²SCAN+rVV10 is typically 20 to 30% too narrow, by our tests.", "With spin–orbit coupling a gap in r²SCAN+rVV10 is usually too narrow, so it needn't be nearer the real one than the gap without."], "caution": "Some of these results are doubtful; see the notes after them.", "values": {"host_band_gap_eV": 3.03, "stable_charges": [2, 0, -1, -2], "further_charges_may_be_stable": true, "transition_levels": [{"charges": "+2/0", "above_valence_band_eV": 0.59, "below_conduction_band_eV": 2.44}, {"charges": "0/-1", "above_valence_band_eV": 2.08, "below_conduction_band_eV": 0.95}, {"charges": "-1/-2", "above_valence_band_eV": 2.43, "below_conduction_band_eV": 0.6}], "formation_energy_with_fermi_level_at_valence_band_top_eV": {"+3": 0.14, "+2": -0.3, "+1": 0.32, "0": 0.87, "-1": 2.95, "-2": 5.38}, "formation_energy_with_fermi_level_in_mid_gap_eV": 0.87, "growth_for_these_energies": {"favours_the_defect": "most", "chemical_potentials_from_elements_at_0_K_eV": {"Te": -0.09}, "in_equilibrium_with": ["the phases into which the crystal would decompose, in its place", "solid Na₂Te from the Materials Project", "solid NaTe₃ from the Materials Project"]}, "opposite_growth": {"chemical_potentials_from_elements_at_0_K_eV": {"Te": -2.13}, "in_equilibrium_with": ["the phases into which the crystal would decompose, in its place", "elemental Mg", "solid Na₂Te from the Materials Project", "solid Na₆MgTe₄ (structure by analogy)"], "adds_to_formation_energy_eV": 2.04}, "unpaired_electrons": {"+2": 0, "0": 0, "-1": 1, "-2": 0}, "capture_of_a_carrier": {"charge_before": -1, "captures": "hole", "zero_phonon_line_eV": 2.08, "relaxation_energy_eV": 0.89, "mean_phonon_energy_meV": null, "huang_rhys_factor": null, "classical_barrier_to_nonradiative_capture_eV": null, "emission_peak_if_radiative_eV": 1.19, "emission_width_at_300_K_eV": 0.51}}, "structure": {"cell": {"a": 8.786, "c": 12.303}, "sites": [["Na", "2c", 0, 0, 0.251], ["Na", "6g", 0.0241, 0.3498, 0.0891], ["Na", "6g", 0.0538, 0.682, 0.4078], ["Mg", "2d", "1/3", "2/3", 0.7422], ["Te", "1a", 0, 0, 0], ["Te", "2d", "1/3", "2/3", 0.9715], ["Te", "6g", 0.0465, 0.6938, 0.6629]], "relaxed_in": "r²SCAN+rVV10", "starting_structure": "a calculated one from the Alexandria database"}, "ground_state": {"method": "r²SCAN+rVV10", "program": "our DFT code", "energy_above_hull_meV_per_atom": 7, "magnetic_order": "none"}, "notes_on_the_results": {"notes": ["Aligned by the mean electrostatic potential, HSE06's valence-band top lies 0.27 eV below r²SCAN+rVV10's, and its conduction-band bottom 0.04 eV above r²SCAN+rVV10's, whose gap is 2.72 eV with the supercell's settings. These values leave out spin–orbit coupling, which narrows the ground state's gap by 0.23 eV. Unless it is said below, a deep level stays put while those edges move, so its depth changes by that edge's shift.", "The level (+2/0) takes more than one electron at once, but there the charge +1 lies 0.04 eV higher, so near that a negative U isn't shown.", "At a charge of −2, it has 6 Na at 2.99 Å. At a charge of −1, with one unpaired electron and 84% of the atoms' spin on two Te, it has 6 Na at 2.98 to 3.28 Å and 1 Te at 3.29 Å. At a charge of 0, it has 1 Te at 2.80 Å and 6 Na at 2.97 to 3.37 Å, and one Te atom has moved 1.4 Å away from it. At a charge of +2, it has 3 Te at 2.95 to 3.07 Å and 3 Na at 3.26 to 3.51 Å, and one Na atom has moved 2.9 Å away from it.", "These energies put the crystal 7 meV per atom above its competing phases of other formulas, which is within the functional's error, so it is taken as level with them, which narrows the chemical potentials' range or fixes them. From its element at 0 K, whatever else that would form, it costs 0.09 eV less.", "At a charge of −1 the defect can capture a hole from the valence-band top, which frees 2.08 eV. The atoms then rearrange, by 61.3 amu^½ Å in mass-weighted distance, and give 0.89 eV to phonons, so the emission peaks at 1.19 eV. Of that relaxation, 0.14 eV is the correction for the cell's size, mostly for the ions' polarisation beyond it. The motion and its forces are only those within the cell. An atom moves by 1.5 Å or more, so that distance is too long if a like site lies nearer. By the forces that set off that motion, the phonons' mean energy is 14 meV, and so the Huang–Rhys factor is 63. That makes the band 0.26 eV wide at half its height in the cold, and 0.51 eV at 300 K. The two states' parabolas cross 0.40 eV up, which is the classical barrier to capture without light. Any error in HSE06's gap passes into these energies. One pair of parabolas doesn't describe so long a move, so the phonons' energy, the Huang–Rhys factor and the barrier can't be trusted. The hole is taken from its band's edge, though by this method it first traps itself in this crystal, by 0.22 eV, which would lower the zero-phonon line by as much. In our tests in GaN, this method's emission peaks were 0.15 to 0.9 eV too low.", "With the Fermi level at the valence-band top, the formation energy is 1.45 eV at a charge of +4. By these runs that charge is never stable, and in a larger cell the defect may not keep it.", "With the Fermi level less than 0.15 eV above the valence-band top, or less than 0.34 eV below the conduction-band bottom, its energy is below zero, so it would form until it had pushed the Fermi level back.", "The size correction reaches 2.2 eV, so the energy at a charge of +3 is less sure. Each charge's spin was chosen at a k-point that splits degenerate levels, and in PBEsol unless another came close there, so a higher one may be the true one. Only its likeliest places were calculated, so a lower one may have been missed. At a charge of +2 it has pushed one Na so far that it may have taken that atom's site, and left that atom as the interstitial. The two may then cost less apart. Only the nearest neighbours are listed, so longer bonds may be left out. HSE06 often makes so wide a gap too narrow, by a few tenths of an eV or, in the widest, by over 2 eV, so levels may lie further from one edge or both than is given, and one just inside the true gap may be missed. The edges' error also passes into the formation energies of charged states, and of those with a shallow or localised carrier.", "The remaining notes are on the crystal's structure and ground state.", "The ground state's band edges weren't searched for again with spin–orbit coupling, so its gap with that may be too wide."], "on_the_method": {"known_error": "This sort of defect wasn't checked systematically, but donors' levels deeper than 0.1 eV were 0.4 eV from measured ones on average, and anion vacancies' 0.6 eV; formation energies were 0.5 eV off for Schottky and Frenkel pairs, nearly all in halides, and a like calculation of neutral oxygen vacancies was 0.8 eV off."}}, "run_times": {"this_property": ["Our DFT code, r²SCAN single point (25 atoms, 18 k-points): 22 s on 4 vCPUs (Intel Xeon).", "Our DFT code, r²SCAN single point (25 atoms, 48 k-points): 14 s on 16 vCPUs (Intel Xeon).", "Our DFT code, r²SCAN single point with band energies, 3 runs (25 atoms): from 15 s (24 k-points, bands at 4 k-points) to 28 s (18 k-points, bands at 37 k-points) on 16 vCPUs (Intel Xeon), summing to 67 s.", "Our DFT code, HSE06 single point with band energies (25 atoms, 18 k-points, bands at 2 k-points): 3.5 min on 32 vCPUs (Intel Xeon).", "Our DFT code, r²SCAN DFPT Γ-point phonons, permittivity and Born charges with their ground state (25 atoms, 18 k-points, further k-points of its own for the field's response): 3.1 min on 16 vCPUs (Intel Xeon).", "pydefect, finite-size charge corrections, 25 runs: 2 to 3 s each on 4 vCPUs (AMD EPYC), summing to 56 s.", "Its runs, timed or not, include those on the perfect crystal, and any on an element, but not those behind its hull of competing phases."]}}